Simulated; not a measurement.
{"material": "amorphous Al₅₀Hf₅₀ oxynitride with 50% N", "nominal_atomic_percent": {"Al": 20.83, "Hf": 20.83, "N": 29.17, "O": 29.17}, "how_its_cells_were_made": "The learned potential PET-MAD-S 1.6 cooled 6 melts of about 96 atoms (starting temperature 4100 to 4500 K) at 89 to 99 K/ps, with its pressure corrected to DFT's, to 45% of their starting temperature, and then to 300 K in a few ps. VASP, in r²SCAN+rVV10 without spin, then relaxed each glass's atoms and volume at 0 K. Springs kept the hot anions from pairing. So fast a quench leaves more disorder than a real glass has, and the composition may really crystallise or unmix.", "cell": "Number 6 of 6. One cell's values scatter about the glass's.", "atoms_in_the_cell": {"Al": 20, "Hf": 20, "N": 28, "O": 28}, "structure": {"method": "A learned potential's quench, last relaxed in r²SCAN+rVV10 by our DFT code.", "cubic_cell_side_angstrom": 10.785, "positions_angstrom": {"Al": [[9.52, 6.06, 7.61], [10.44, 2.58, 1.7], [2.76, 1.34, 2.11], [5.04, 4.7, 1.55], [3.48, 8.3, 9.93], [4.59, 0.39, 10.27], [3.17, 6.35, 3.81], [6.97, 9.79, 4.13], [2.56, 3.65, 3.19], [2.38, 9.06, 3.83], [6.86, 4.79, 8.41], [7.24, 0.46, 9.06], [5.13, 7.98, 4.55], [10.12, 8.88, 8.26], [7.9, 4.02, 2.79], [0.68, 5.57, 4.81], [6.48, 2.99, 10.76], [2.51, 5.77, 0.84], [1.35, 4.85, 8.63], [1.86, 10.36, 0.08]], "Hf": [[10.02, 10.3, 2.97], [1.76, 2.49, 10.14], [0.85, 10.05, 6.04], [0.94, 2.95, 6.07], [3.26, 0.92, 4.93], [7.92, 7.14, 2.3], [10.61, 8.24, 0.74], [5.12, 7.99, 1.54], [5.07, 2.05, 7.3], [3.77, 4.76, 6.3], [10.21, 5.15, 0.27], [9.68, 3.03, 8.68], [9.97, 0.45, 10.57], [8.78, 4.25, 5.38], [8.63, 0.88, 6.48], [5.93, 1.95, 3.59], [2.73, 7.69, 6.75], [7.68, 7.87, 9.78], [4.25, 5.3, 9.43], [5.38, 9.8, 7.52]], "N": [[10.55, 2.74, 10.61], [3.37, 5.12, 2.38], [7.53, 3.03, 4.34], [2.19, 4.47, 4.86], [6.51, 8.18, 3.38], [9.6, 2.7, 6.56], [8.97, 6.66, 0.41], [8.93, 1.12, 8.92], [4.31, 0.56, 8.43], [6.79, 0.92, 7.29], [1.41, 2.64, 2.13], [1.23, 1.12, 5.44], [2.25, 4.57, 10.22], [4.96, 3.95, 10.67], [3.08, 1.0, 0.34], [3.87, 2.3, 3.3], [9.61, 9.21, 10.0], [10.35, 5.21, 8.97], [9.37, 8.58, 2.39], [2.89, 9.54, 5.68], [4.24, 6.59, 5.43], [0.55, 10.14, 1.36], [5.26, 4.13, 7.72], [6.72, 9.48, 8.92], [2.68, 5.73, 7.67], [1.1, 3.05, 8.15], [3.75, 8.04, 3.16], [3.9, 6.8, 0.09]], "O": [[6.32, 0.19, 3.0], [0.92, 8.4, 7.46], [4.44, 9.47, 0.1], [0.95, 0.51, 9.64], [8.25, 5.56, 3.61], [6.5, 3.36, 1.84], [10.35, 5.88, 6.1], [5.89, 9.29, 5.57], [2.77, 10.7, 3.19], [6.24, 1.25, 10.4], [6.39, 6.3, 9.18], [6.92, 8.36, 0.76], [10.54, 4.06, 4.43], [9.87, 10.15, 7.05], [8.09, 5.04, 7.19], [0.86, 6.38, 1.08], [9.33, 3.96, 1.78], [1.83, 8.7, 10.28], [6.05, 6.09, 1.81], [3.32, 2.63, 6.3], [8.51, 10.59, 4.65], [0.6, 9.44, 4.21], [8.93, 7.61, 8.0], [1.62, 7.05, 4.47], [3.95, 8.34, 8.2], [9.39, 1.14, 1.77], [5.21, 1.24, 5.37], [7.68, 3.67, 9.59]]}}, "density": {"method": "The volume that VASP's r²SCAN+rVV10 gave after the learned potential's quench.", "known_error": "It was 4% from the measured density (root mean square) in 45 oxide glasses and dense films.", "g_per_cm3": 6.55}, "thermal_conductivity": {"method": "Calculated by the harmonic theory of Allen and Feldman, in r²SCAN+rVV10 without spin, by our plane-wave PAW DFT code. That relaxed the cell's atoms again at its volume, to 0.003 eV/Å, and found its force constants by perturbation theory, at 500 eV and Γ. They were interpolated to 4×4×4 wavevectors, with the long-ranged forces of the Born charges. A mode's diffusivity sums its couplings to the others by the heat flux, and we gave that sum's delta function a Gaussian's standard deviation of 1.4 meV, which is four spacings of the lower half of the modes. The modes have Bose–Einstein statistics, and the structure is frozen at every temperature. Anharmonicity, the long free paths of sound waves, any electrons' heat and a film's interfaces are left out.", "known_error": "It usually reads low, and it failed its check on films. For about 55 bulk oxide glasses at room temperature, it gave a median 0.8 of the measured value, and 0.65 to 1.1 for eight in ten. About a quarter of those were measured as diffusivities, which we multiplied by our own heat capacities. For 19 oxide and nitride films the median was 0.8 too, but that range was 0.5 to 1.6, and it predicted the changes between one laboratory's films no better than assuming none. In–Zn and In–Ga–Zn oxides read 0.45 to 0.75, and no oxide of Hf or Zr could be checked. Other temperatures are nearly unchecked, and the cold values can be much lower still, as Si₃N₄'s was at 100 K.", "at_300_k_w_per_m_k": 0.705, "along_x_y_and_z_at_300_k_w_per_m_k": [0.702, 0.787, 0.625], "by_temperature_w_per_m_k": {"100 K": 0.309, "150 K": 0.444, "200 K": 0.554, "250 K": 0.64, "300 K": 0.705, "400 K": 0.791, "500 K": 0.841, "600 K": 0.872}}, "dielectric_response": {"method": "Perturbation theory in r²SCAN+rVV10 by our DFT code, on a shifted 2×2×2 mesh, with the ions' part from the harmonic modes at Γ. One soft mode can dominate that part in a cell.", "known_error": "These weren't themselves checked against measurements. In 356 oxide cells both constants were a median 2% above those of a method in VASP, whose static constant erred by about 25% against measured oxides. That one was 1.6 to 1.8 times too high for five of nine films with much La or Zr, and only 0.4 to 0.6 of the four highest measured constants, those of Nb₂O₅, SrTa₂O₆, LaLuO₃ and a bismuth borate.", "electronic_dielectric_constant": 4.53, "static_dielectric_constant": 15.2, "mean_born_charges_e": {"Al": 2.72, "Hf": 4.47, "N": -2.86, "O": -2.27}}, "run_times": ["r²SCAN+rVV10 relaxation, perturbation theory with a field and Allen–Feldman sums in our DFT code (96 atoms): 597 s on 16 vCPUs (AMD EPYC)."]}